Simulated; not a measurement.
{"formula": "Na4NpO5", "space_group": "I4/m", "property": "refractive index and optical absorption", "method": {"name": "r²SCAN by independent particles, moved to HSE06's gap, without excitons, local fields, phonons or spin–orbit coupling", "program": "dft", "known_error": "We have no test on magnets, and in our tests on 54 other crystals with direct gaps over 1.2 eV, it missed the refractive index measured below the gap by 3% on average."}, "notes": ["Spin–orbit coupling, which is left out, splits a partly filled f shell, and may change the gap and this spectrum markedly.", "The onsets share the error of HSE06's gap. We have no test on such magnets, and in our tests on four magnetic dioxides of actinides HSE06 missed the measured gap by 0.3 eV on average.", "The remaining notes are on the crystal's structure and ground state.", "A partly filled 5f shell has several states in r²SCAN, and a calculation can end in one that is up to 0.1 eV per atom above the lowest, with another gap and another ranking of the magnetic orders.", "The ground state's moments on neptunium are the spins alone, without the orbital moments that spin–orbit coupling brings. The real moments on neptunium, and their order, may be quite different, or they may vanish.", "r²SCAN puts the filled 5f levels of neptunium too high and the empty ones too low, so the real gap may be much wider than r²SCAN's, as it was by 1.5 to 2 eV in our tests of three dioxides.", "With spin–orbit coupling a gap in r²SCAN is usually too narrow, so it needn't be nearer the real one than the gap without.", "r²SCAN can choose the wrong magnetic order, or give one to a crystal that really has none."], "caution": "The crystal's structure or ground state is in some doubt; see the notes after the results.", "values": {"refractive_index_at_long_wavelengths": 1.82, "electronic_permittivity": 3.31, "refractive_index_at_589_nm": 1.86, "refractive_index_at_589_nm_by_polarisation": {"across c": 1.88, "along c": 1.8}, "birefringence_at_long_wavelengths": 0.084, "birefringence_at_589_nm": 0.08, "abbe_number": 31, "onset_of_direct_absorption_at_1_per_μm_eV": 5.05, "onset_above_band_gap_eV": 0.89, "onset_of_direct_absorption_at_10_per_μm_eV": 5.21, "direct_absorption_at_589_nm_per_μm": 0, "efficiency_of_an_ideal_solar_cell_0.5_μm_thick_by_direct_absorption_percent": 0.0}, "structure": {"cell": {"a": 7.466, "c": 4.615}, "sites": [["Na", "8h", 0.1973, 0.4025, 0], ["Np", "2a", 0, 0, 0], ["O", "2b", 0, 0, 0.5], ["O", "8h", 0.0783, 0.7436, 0]], "relaxed_in": "r²SCAN", "starting_structure": "a measured one from the Crystallography Open Database"}, "ground_state": {"method": "r²SCAN", "program": "dft", "energy_above_hull_meV_per_atom": 0, "magnetic_order": "antiferromagnetic"}, "notes_on_the_results": {"notes": ["Every transition is moved up by 2.10 eV, which makes the least direct gap 4.19 eV, as in HSE06. The band gap in HSE06 is 4.16 eV, and without phonons nothing is absorbed between the two.", "The transition across r²SCAN's least direct gap is forbidden or nearly so: its Kane energy 2|p|²/m is under 0.01 eV. The first transition at that point whose mean Kane energy is 1 eV or more lies 1.18 eV higher.", "Direct absorption that is under 1 per μm, but can still matter in a thick piece, begins at the least direct gap of 4.19 eV.", "Some polarisation reaches 1 per μm at 5.01 eV, and at 5.15 eV all of them do, a spread of 0.14 eV. By axis, it is first reached at 5.15 eV across c and 5.01 eV along c.", "Up to 11 eV, the mean ε₂, smoothed, has 5 peaks, of which the lowest in energy and the most prominent are 3.4 at 5.5 eV, 2.7 at 6.9 eV, 5.8 at 8.2 eV and 3.7 at 9.1 eV.", "The shift exceeds the gap that it corrects, so the strength of the absorption near the edge is uncertain. Where that absorption is strong, the index is uncertain too, even at long wavelengths. In a magnet one shift for all transitions is crude, and those within an ion's own shell, which colour many such crystals, are missing. With Np, spin–orbit coupling could lower the edge by as much as 1.2 eV. If p, d or f levels of Np form a band edge, spin–orbit coupling mixes them, which can brighten a weak or forbidden transition, though not one that parity forbids, and can shrink the spread between polarisations. r²SCAN misplaces the f levels of Np, so the transitions from or to them are unreliable.", "The remaining notes are on the crystal's structure and ground state.", "The ground state's band edges weren't searched for again with spin–orbit coupling, so its gap with that may be too wide."]}, "run_times": {"this_property": ["HSE06 single point with band energies, 2 runs (40 atoms, 3×3×3 k-mesh, bands at 4 k-points, spin-polarised): 5.5 to 11 min each on 32 vCPUs.", "PBEsol+U single point, 2 runs (40 atoms, 4 k-points, spin-polarised): 17 to 20 s each on 4 vCPUs (AMD EPYC).", "PBEsol+U search for the lowest filling of the orbitals (40 atoms, 4 k-points, spin-polarised, light settings): 17 s on 4 vCPUs (AMD EPYC).", "r²SCAN single point with independent-particle optics, 2 runs (40 atoms, 96 k-points, spin-polarised): 48 s (1 k-point for the optics, 104 empty bands) and 66 min (161 empty bands) on 16 vCPUs (AMD EPYC).", "Together these used 27 vCPU-hours."]}}